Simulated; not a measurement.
{"formula": "La4RhPSe2", "space_group": "P2/m", "property": "orbital make-up of the electronic states", "method": {"name": "r²SCAN+rVV10, with Löwdin's projections of the states", "program": "our DFT code", "known_error": "In our tests on 61 crystals, our DFT code and VASP agreed within 0.05 eV on a centre and 1 point on a share nine times in ten, but another choice of orbitals often changes a share by 10 to 60% of itself, and typically moves a centre by 0.1 eV, or by 0.3 for an early metal's d and 0.7 for a metal's p."}, "notes": ["Our DFT code projects the states on free atoms' orbitals, made orthogonal by Löwdin's method, and our own script averages over energy, so counts and shares are approximate.", "A shell's centre is the mean energy of the middle 80% of its filled states, over all its element's atoms, and its marks are the means around their 10% and 90% points. Its count includes its share of the bonds, so a formally empty shell has one too.", "Energies are from the Fermi level, and states are counted down to −12 eV, or −17 for La 5d, P 3p and Se 4p. A shell may have gaps between its marks, so its centre is a mean and needn't be a level. Weight in a distant band can pull a mark far out, and the centre too.", "Densities of states are of both spins, and are converged to about 5%, except beside narrow peaks and in dips. Those at the Fermi level are averaged over about 0.1 eV, so beside a steep edge they take in its tail.", "The rest of the states lies in shells that aren't named, such as most elements' outer s, or in no orbital, as between the atoms. Most metals' empty p shells aren't projected on, so their neighbours' counts and shares take in part of that weight.", "The d shell of La is wide enough to take in part of the neighbours' states, so its weight in the filled states and at the Fermi level can be too high.", "The f shell of La is empty in the free atom, so its count is mixed in from other states, and its weight in the filled states and at the Fermi level depends much on the projection.", "These states are calculated without spin–orbit coupling, which would split Se 4p."], "values": {"filled_shells": {"La 5d": {"electrons_per_atom": 2.0, "centre_eV": -2.85, "lower_mark_eV": null, "upper_mark_eV": -0.2}, "La 4f": {"electrons_per_atom": 0.2, "centre_eV": -2.36, "lower_mark_eV": -4.0, "upper_mark_eV": -0.5}, "Rh 4d": {"electrons_per_atom": 8.4, "centre_eV": -2.57, "lower_mark_eV": -3.1, "upper_mark_eV": -2.1}, "P 3p": {"electrons_per_atom": 3.8, "centre_eV": -2.57, "lower_mark_eV": -3.5, "upper_mark_eV": -2.1}, "Se 4p": {"electrons_per_atom": 4.5, "centre_eV": -4.0, "lower_mark_eV": -4.6, "upper_mark_eV": -2.7}}, "states_at_the_fermi_level_per_eV_per_atom": 0.83, "mean_states_per_eV_per_atom_in_ranges_from_the_fermi_level": {"−1.5 to 0 eV": 0.18, "−0.3 to 0 eV": 0.6, "0 to 0.3 eV": 0.76, "0 to 1.5 eV": 0.75}, "shares_at_the_fermi_level_percent": {"La 5d": 74, "La 4f": 6, "Rh 4d": 6, "P 3p": 2, "Se 4p": 2, "the rest": 10}, "states_at_the_fermi_level_per_eV_per_atom_of_its_element": {"La 5d": 1.23, "La 4f": 0.11, "Rh 4d": 0.41, "P 3p": 0.11, "Se 4p": 0.055}}, "structure": {"cell": {"a": 7.396, "b": 4.223, "c": 7.483, "beta": 107.96}, "sites": [["La", "2m", 0.2476, 0, 0.7727], ["La", "2n", 0.244, 0.5, 0.2337], ["Rh", "1a", 0, 0, 0], ["P", "1e", 0.5, 0.5, 0], ["Se", "1f", 0, 0.5, 0.5], ["Se", "1g", 0.5, 0, 0.5]], "relaxed_in": "r²SCAN+rVV10", "starting_structure": "a calculated one from the Alexandria database"}, "ground_state": {"method": "r²SCAN+rVV10", "program": "our DFT code", "energy_above_hull_meV_per_atom": 81, "magnetic_order": "none"}, "notes_on_the_results": {"notes": ["Part of La 5d lies far down, among the s bands, which pull its lower mark down to −7.2 eV, so that isn't given as a value.", "Within 1.5 eV of the Fermi level the density of states, per eV and atom and averaged over about 0.1 eV, is highest (1.22) at the upper end of that range. Unaveraged, it is under 0.002, as in a gap or a very light band, from about −1.22 to −0.72 eV."]}, "run_times": {"this_property": ["Our DFT code, r²SCAN+rVV10 single point with density of states (8 atoms, 225 k-points, 1,440-point k-mesh for the density of states): 45 s on 16 vCPUs (AMD EPYC)."]}}